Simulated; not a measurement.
{"property": "adsorption energy", "adsorbate": "Zr(NMe2)4", "adsorbate_name": "tetrakis(dimethylamido)zirconium", "adsorbate_formula": "C8H24N4Zr", "surface": "bare RuAl(110)", "series": ["Adsorption of compounds of Zr on bare RuAl(110), changing the ligands", "Adsorption of the compounds M(NMe2)4 on bare RuAl(110), changing the central atom M", "Adsorption of Zr(NMe2)4 on bare silicides and aluminides, changing the compound"], "definition": "The energy of the slab with one adsorbate, less those of the relaxed clean slab and the free adsorbate, so that a negative one means binding. It has no zero-point, thermal or spin–orbit term.", "method": "Plane-wave PAW DFT, with a dipole correction and Gaussian smearing of 0.2 eV, extrapolated to none. r²SCAN+rVV10 relaxed the slabs at a cutoff of 570 eV with a shifted 2×2 mesh, and their energies are single points with a Γ-centred 3×3 mesh. rev-vdW-DF2 and vdW-DF2 each relaxed the lowest structure and its references again, with no search of its own (so a looser form may be lower in it) and with the slab scaled to its own lattice, at 510 eV (570 for vdW-DF2). The free adsorbate is in a box, at Γ with 0.01 eV of smearing, relaxed from a conformer that the learned potential OrbMol chose. The DFT code's cutoffs are the middle of a smooth edge, and its single points have its search for lower electronic states. The slab's runs have no spin, though r²SCAN+rVV10 would lower the clean one's free energy at this smearing by 0.04 eV by making it magnetic, which is probably an artefact.", "slab": "The slab was cut from the bulk crystal, with 4 atomic layers. The lowest 2 are held at the bulk's places. Its cell has 32 Ru and 32 Al, and one adsorbate on one side, which is 1.00 per nm².", "search": "The learned potential PET-MAD with D3 and another learned potential proposed poses from 240 starts and 48 further moves. DFT took a few steps in 10 trials, and went on to relax 3. The search was for the whole molecule, and didn't look for its reactions, whose products may lie much lower. Starts were put in contact, so a barrier may lie between the gas and a structure here.", "known_errors": "Against 16 measured energies of NH₃ and small organic molecules on Cu, Ag, Au and Pt, r²SCAN+rVV10 failed our check. It missed them by 0.22 eV on average (31% of their mean), always binding too strongly, and changes between like cases by 0.22 eV (42%). The other methods' errors in the energies were 11% in rev-vdW-DF2, 34% in vdW-DF2 and 55% in RPBE (4 cases). None of those adsorbates had Zr. Against the RPA on its own structures, on Cu, Ru, Mo and TiN, r²SCAN+rVV10 bound molecules more strongly by 0.42 eV on average (44%, in 38 cases), and atoms and radicals by 0.45 eV (12%, in 17). rev-vdW-DF2 did so by 21% and 13%. In 70 random cases, two searches that were at least as thorough as this one differed by over 0.05 eV in five (by up to 1.2 eV, or about 50%), and in a sixth only one of them found a minimum with the molecule whole. So a lower structure is missed in a few per cent or more. In 25 cases, 1.3 to 2 times the area moved the energy by 0.02 eV on average (1%), and 0.19 at most. On ten metallic faces two more held layers moved CO's and O's energies by 0.06 eV on average (2%), and by 0.13 at most.", "adsorption_energy_eV": {"r²SCAN+rVV10": -3.46, "rev-vdW-DF2": -3.05, "vdW-DF2": -1.72}, "agreement": "The 3 functionals agree on the sign. They span 1.74 eV, or 50% of r²SCAN+rVV10's value.", "log10_of_the_desorption_rate_per_s": {"about": "Only an estimate, which takes the binding energy for the barrier. Its prefactor of 1e16 per second is assumed, and could be off by two or three powers of ten. Each 0.1 eV of error in the energy is about another, and r²SCAN+rVV10 mostly binds too strongly, so the true rate is probably higher, and may lie outside the range. A reaction may come first.", "150 °C": {"r²SCAN+rVV10": -25, "range_over_the_functionals": [-25, -4]}, "300 °C": {"r²SCAN+rVV10": -14, "range_over_the_functionals": [-14, 1]}}, "in_r²SCAN+rVV10": {"geometry": {"about": "A bond here is a distance within 0.4 Å of the sum of two covalent radii, or 0.3 Å with H.", "binding": "2 of its N are each bonded to 1 Ru of the surface; its Zr is bonded to 1 Al of the surface; 2 of its H are each bonded to 1 Ru of the surface.", "bonds_to_the_surface": {"adsorbate N (which had bonds to 2 C and 1 Zr) to surface Ru": {"ang": [2.21, 2.21], "bond_index_ICOBI": [0.37, 0.37]}, "adsorbate Zr (which had bonds to 4 N) to surface Al": {"ang": [3.12], "bond_index_ICOBI": [0.14]}, "adsorbate H (which had bonds to 1 C) to surface Ru": {"ang": [2.02, 2.05], "bond_index_ICOBI": [0.07, 0.07]}}, "height_of_its_lowest_N_over_the_outermost_Al_and_Ru_ang": 2.39, "its_most_changed_bonds_free_and_adsorbed_ang": {"Zr–N": [[2.058, 2.188], [2.058, 2.184], [2.058, 2.121], [2.059, 2.075]], "C–H": [[1.1, 1.138], [1.1, 1.137], [1.101, 1.114], [1.1, 1.088]], "C–N": [[1.443, 1.467], [1.443, 1.466], [1.448, 1.43], [1.448, 1.466]]}, "largest_move_in_the_slab_but_for_H_ang": {"Ru": 0.27}, "shortest_distance_to_its_periodic_images_ang": 2.77}, "parts_of_the_energy_eV": {"straining_the_slab": 0.46, "straining_the_adsorbate": 1.24, "between_its_periodic_images_without_the_slab": -0.08, "joining_the_two_in_those_shapes": -5.08}, "rVV10's_term_within_the_whole_eV": -1.21, "bader_charges_e": {"net_on_the_adsorbate's_atoms": -0.02, "at_its_closest_bonds_before_and_after": {"adsorbate N (which had bonds to 2 C and 1 Zr)": [-1.26, -1.17], "adsorbate Zr (which had bonds to 4 N)": [2.36, 2.24], "surface Al": [1.72, 1.74], "adsorbate H (which had bonds to 1 C)": [-0.02, -0.04]}}, "dipole_of_the_free_adsorbate_debye": 0.03, "work_function_clean_and_covered_eV": [4.82, 3.48], "d_band_centre_of_the_clean_site_from_the_fermi_level_eV": {"Ru": -0.92}, "other_relaxed_structures": [{"binding": "2 of its N are each bonded to 1 Ru of the surface; its Zr is bonded to 1 Al of the surface; 2 of its H are each bonded to 1 Ru of the surface.", "closest_bonds": ["adsorbate N (which had bonds to 2 C and 1 Zr) to surface Ru, 2.22 Å", "adsorbate N (which had bonds to 2 C and 1 Zr) to surface Ru, 2.23 Å"], "energy_from_the_same_zero_eV": -3.42}, {"binding": "Its Zr is bonded to 1 Al and 1 Ru of the surface; 3 of its N are each bonded to 1 Ru of the surface; 1 of its H is bonded to 1 Ru of the surface.", "closest_bonds": ["adsorbate Zr (which had bonds to 4 N) to surface Ru, 2.86 Å", "adsorbate Zr (which had bonds to 4 N) to surface Al, 2.87 Å"], "energy_from_the_same_zero_eV": -3.36}], "structure": {"about": "In Å, from the slab's nearest atom, with z along the outward normal.", "cell_ang": [[11.907, 0.0, 0.0], [-5.954, 8.42, 0.0], [0.0, 0.0, 30.0]], "adsorbate": ["Zr 1.49 3.59 2.76", "C 4.65 3.94 2.87", "N 3.41 4.56 2.39", "C 3.42 5.93 2.93", "H 5.54 4.41 2.37", "H 4.77 4.08 3.95", "H 4.68 2.88 2.63", "H 3.55 5.92 4.01", "H 2.51 6.47 2.67", "H 4.25 6.52 2.50", "C 0.31 0.68 2.95", "N 1.45 1.53 2.95", "C 2.66 0.76 2.99", "H 0.34 -0.06 3.77", "H -0.63 1.23 3.01", "H 0.27 0.04 2.01", "H 3.55 1.39 3.12", "H 2.81 0.17 2.04", "H 2.65 0.01 3.79", "C 1.48 5.21 5.55", "N 1.49 3.94 4.86", "C 1.51 2.88 5.85", "H 1.47 6.05 4.86", "H 2.36 5.32 6.21", "H 0.59 5.30 6.20", "H 1.51 1.90 5.39", "H 2.39 2.96 6.51", "H 0.62 2.94 6.51", "C -0.49 5.99 2.92", "N -0.41 4.62 2.41", "C -1.59 3.94 2.93", "H -0.56 5.99 4.01", "H 0.38 6.59 2.61", "H -1.38 6.51 2.52", "H -1.68 4.08 4.02", "H -2.51 4.34 2.46", "H -1.57 2.87 2.72"], "nearest_atoms_of_the_slab": ["Ru 0.00 0.00 0.00", "Ru 2.97 0.00 0.00", "Ru 3.04 4.24 0.24", "Ru -0.07 4.26 0.26", "Ru 5.94 4.23 0.01", "Ru -2.96 4.23 -0.01", "Al 4.47 6.36 -0.07", "Al -1.50 6.37 -0.07", "Al 4.45 2.10 -0.06", "Al -1.48 2.11 -0.05", "Al 1.49 6.29 -0.05", "Al 1.48 2.18 -0.02", "Al 1.48 -2.11 -0.01", "Ru 0.03 8.45 -0.03", "Ru 2.95 8.45 -0.02", "Al 7.44 2.16 0.00"]}}, "as_the_other_functionals_relaxed_it": {"rev-vdW-DF2": {"lattice_longer_by_percent": 0.5, "bond_from_its_N_to_Ru_ang": 2.22}, "vdW-DF2": {"lattice_longer_by_percent": 2.7, "binding": "2 of its N are each bonded to 1 Ru of the surface; its Zr is bonded to 1 Al of the surface.", "bond_from_its_N_to_Ru_ang": 2.34}}, "orbital_levels_from_the_vacuum_eV": {"about": "An empty level within 1.2 eV of the vacuum is left out.", "r²SCAN+rVV10": {"free_adsorbate": {"highest_filled": -4.71}}}, "runs_below": "They are those on the slab with its adsorbate, and any that ran out of memory. The references' had like inputs, and are left out with their warnings. The first steps were stopped after six on purpose, which the DFT code can call a failure.", "run_times": ["run in the DFT code that needed more memory: 66 s on 8 vCPUs (AMD EPYC).", "relaxations with a learned potential, and not DFT (101 atoms): 49 s on one shared H100.", "search for poses with the learned potential PET-MAD-S 1.6.0 and D3 (101 atoms): 1,347 s on 16 vCPUs (AMD EPYC).", "r²SCAN+rVV10 first steps from several poses in the DFT code, 3 runs (101 atoms): 323 to 892 s each on 8 vCPUs (AMD EPYC).", "r²SCAN+rVV10 relaxation, 3 runs (101 atoms): 299 to 743 s each on 8 vCPUs (AMD EPYC, Intel Xeon).", "r²SCAN+rVV10 single point, 3 runs (101 atoms): 270 to 571 s each on 8 vCPUs (AMD EPYC).", "rev-vdW-DF2 relaxation (101 atoms): 295 s on 8 vCPUs (AMD EPYC).", "rev-vdW-DF2 single point (101 atoms): 116 s on 8 vCPUs (Intel Xeon).", "vdW-DF2 relaxation (101 atoms): 476 s on 8 vCPUs (AMD EPYC).", "vdW-DF2 single point (101 atoms): 122 s on 8 vCPUs (AMD EPYC)."]}